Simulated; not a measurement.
{"formula": "TlCuTiTe3", "space_group": "P2_1/m", "property": "electric field gradients and quadrupole couplings", "method": {"name": "r²SCAN+rVV10", "program": "dft", "known_error": "In our tests on 74 crystals, 83 quadrupole couplings of various elements lay typically 10% from the measured ones, and within 25% four times in five, though small ones can be far off."}, "notes": ["The gradients are for atoms at rest. Vzz is the tensor's principal value of largest size. A coupling is the size of eQVzz/h, for the isotope's tabulated quadrupole moment Q (Stone, IAEA, INDC(NDS)-0833, 2021). A site's number counts its element's sites in the structure's order.", "Spin–orbit coupling is left out, which can move the gradients at and beside Tl and Te. In our tests it moved some heavy elements' by next to nothing, and Bi's in Bi₂Se₃ by over half.", "We haven't compared a gradient at Tl with measurement, so the known error doesn't cover it.", "The remaining notes are on the crystal's structure and ground state.", "The ground state's two gaps alone don't show whether spin–orbit coupling has inverted the bands.", "r²SCAN+rVV10 puts Cu's and Ag's filled d levels too high, so such a compound's gap is typically 0.6 to 1.1 eV too narrow, and can close."], "structure": {"cell": {"a": 8.504, "b": 3.973, "c": 10.364, "beta": 112.23}, "sites": [["Tl", "2e", 0.2195, 0.25, 0.2115], ["Cu", "2e", 0.4222, 0.25, 0.8994], ["Ti", "2e", 0.79, 0.25, 0.3255], ["Te", "2e", 0.4247, 0.25, 0.6509], ["Te", "2e", 0.7509, 0.25, 0.0563], ["Te", "2e", 0.9548, 0.25, 0.6222]], "relaxed_in": "r²SCAN+rVV10", "starting_structure": "a calculated one from the Materials Project"}, "values": {"sites": {"Tl": {"Vzz_1e21_V_per_m2": 9.77, "asymmetry": 0.06}, "Cu": {"Vzz_1e21_V_per_m2": 1.38, "asymmetry": 0.11, "Vzz_axis": "towards a neighbouring Te", "isotope": "63Cu", "quadrupole_coupling_size_MHz": 7.36, "highest_NQR_line_MHz": 3.69}, "Ti": {"Vzz_1e21_V_per_m2": -2.19, "asymmetry": 0.18, "isotope": "49Ti", "quadrupole_coupling_size_MHz": 13.1, "highest_NQR_line_MHz": 2.8}, "Te1": {"Vzz_1e21_V_per_m2": 11.9, "asymmetry": 0.15}, "Te2": {"Vzz_1e21_V_per_m2": -12.1, "asymmetry": 0.56}, "Te3": {"Vzz_1e21_V_per_m2": -3.99, "asymmetry": 0.09}}}, "ground_state": {"method": "r²SCAN+rVV10", "program": "dft", "energy_above_hull_meV_per_atom": 0, "magnetic_order": "none"}, "notes_on_the_results": {"notes": ["By Löwdin's projections, Cu's d orbitals hold 9.78 electrons, and dxy + dx²−y² − (dxz + dyz)/2 − dz² is +0.03, with z along the axis of Vzz. These counts move charge from anions to cations, so they compare only between sites with like neighbours, and to about 0.03 electron. A positive imbalance makes Vzz more positive, but uneven p orbitals, which aren't counted, often outweigh it."]}, "run_times": {"this_property": ["r²SCAN+rVV10 single point with electric field gradients (12 atoms, 120 k-points): 14 s on 16 vCPUs (AMD EPYC).", "r²SCAN+rVV10 single point (12 atoms, 120 k-points): 19 s on 16 vCPUs (AMD EPYC).", "Together these used 8.8 vCPU-minutes."]}}